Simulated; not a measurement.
{"formula": "DyVO4", "space_group": "I4_1/amd", "property": "the thermal expansion, the Grüneisen parameter, and the volume and bulk modulus when warm", "method": {"name": "quasi-harmonic phonons, starting from the crystal as relaxed in r²SCAN", "program": "The DFT code; the learned potential PET-OMat; the learned potential PET-MAD", "settings": {"functional": "PBEsol", "axes": false}, "run_in": "PBEsol", "by_quantity": ["bulk modulus: PBEsol, Reuss's bound at 300 K, on the crystal relaxed again in that", "Grüneisen parameter: PBEsol, quasi-harmonic to first order, at 300 K, on the crystal relaxed again in that", "heat capacity: PBEsol, quasi-harmonic to first order, at constant pressure, with the electrons' part, if any, at 300 K, on the crystal relaxed again in that", "linear thermal expansion: PBEsol, quasi-harmonic to first order, at 300 K, on the crystal relaxed again in that; a mean over directions", "mean linear thermal expansion: PBEsol, quasi-harmonic to first order, on the crystal relaxed again in that; a mean over directions"], "in_general": "Phonons at a few wavevectors are calculated with the crystal pulled and pushed, after relaxing it in the chosen functional. Grüneisen's relation gives the expansion, at the volume of 0 K. Further anharmonicity and magnetic disorder are left out. For 50 simple crystals at 300 K, PBEsol and r²SCAN were typically 5–10% off measurement, and one time in ten a quarter off (Adachi, 2009; Corruccini and Gniewek, 1961; others). The DFT code gives the forces and stresses. Our own scripts take the compliance and the phonons by finite differences, and sum over the modes. Learned potentials, on structures that they relaxed, usually guide the choice of wavevectors and swelling.", "caveats": ["This first-order formula was chosen here over the full quasi-harmonic one because it matched measured expansions better, and this crystal may have been among those compared.", "Our PAW files hold the 4f electrons of Dy in the core, as those of a trivalent ion, so its 4f moments and levels are left out unless a method treats that shell by name."]}, "caution": "Some of these results are doubtful; see the notes after them.", "values": {"mean_linear_thermal_expansion_at_300_K_by_PBEsol_in_10⁻⁶/K": 3.3, "mean_linear_thermal_expansion_from_300_to_1000_K_by_PBEsol_in_10⁻⁶/K": 4.3, "mean_Grüneisen_parameter_at_300_K_by_PBEsol": 0.58, "thermal_pressure_coefficient_at_300_K_by_PBEsol_in_MPa/K": 1.36, "Reuss_bulk_modulus_at_300_K_by_PBEsol_in_GPa": "136.2 (and 140.7 at 0 K without vibrations)", "heat_capacity_at_constant_pressure_at_300_K_by_PBEsol_in_J/(K·mol_of_atoms)": 18.7, "volume_at_300_K_with_vibrations_by_PBEsol_in_Å³_per_atom": "13.2 (and 13.11 without them)", "mean_linear_thermal_expansion_at_300_K_in_the_full_quasi-harmonic_approximation_by_PBEsol_in_10⁻⁶/K": 3.4, "share_of_the_positive_part_of_the_expansion_at_300_K_that_modes_with_a_negative_Grüneisen_parameter_cancel_by_PBEsol_in_%": 33}, "structure": {"origin_choice": 2, "cell": {"a": 7.121, "c": 6.269}, "sites": [["Dy", "4a", 0, 0.75, 0.125], ["V", "4b", 0, 0.25, 0.375], ["O", "16h", 0, 0.066, 0.2007]], "relaxed_in": "r²SCAN", "starting_structure": "a measured one from the Crystallography Open Database"}, "notes_on_the_results": {"notes": ["Thermal expansion, quasi-harmonic to first order, in the DFT code with PBEsol, after relaxing the crystal again in that method, to 13.11 Å³ per atom. The calculation is without spin, as the crystal had no moments in r²SCAN. The phonons are frozen waves at 3 special wavevectors, in supercells of up to 48 atoms, with the crystal pulled and pushed by up to 0.8%. As a check, a set that samples the zone more coarsely (one special wavevector, in a supercell of 24 atoms) gives a mean coefficient of 3.5 × 10⁻⁶/K and a mean Grüneisen parameter of 0.61. Both sets were chosen from the lattice alone, since none of the learned potentials could guide the choice.", "At 300 K the mean linear coefficient is 3.3 × 10⁻⁶/K. The mean coefficient is 1.1 at 100 K, 2.5 at 200 K, 3.8 at 400 K, 4.1 at 500 K, 4.5 at 700 K, 4.7 at 1000 K and 4.8 at 1300 K, and averages 4.3 from 300 to 1000 K. The modes and the stiffness are kept as at 0 K, so a real crystal's coefficient usually rises further when hot.", "At 300 K the coefficient is the mean Grüneisen parameter, 0.58, times the heat capacity, 2.36 J/(K cm³), over three times the bulk modulus, 137.2 GPa by Reuss's bound, all at the volume that zero-point motion gives at 0 K. The first two multiply to the thermal pressure coefficient, by which the pressure rises at fixed volume: 1.36 MPa/K. The full quasi-harmonic approximation, which lets the crystal soften as it swells and here, as a simplification, takes each frequency as a straight line in the strain, gives 3.4 × 10⁻⁶/K, and in insulators tends to overshoot.", "The lowest third of the modes, at 134 cm⁻¹ on average and with 45% of their kinetic energy on Dy, have a Grüneisen parameter of 0.13, and add 0.3 × 10⁻⁶/K to the mean coefficient. For the middle third (284 cm⁻¹, 79% on O) those are 0.94 and 2.0, and for the highest (713 cm⁻¹, 80% on O) 0.88 and 1.0. In the coarser set of wavevectors the parameters differ from these by up to 0.15, and the frequencies by up to 2%.", "Modes with a negative Grüneisen parameter, which stiffen as the crystal swells, take 1.6 × 10⁻⁶/K from the mean coefficient, which is 33% of what the rest adds. In the coarser set that share is 34%. They lie at 123 cm⁻¹ on average, with 73% of their kinetic energy on O.", "Zero-point motion changes the static crystal's volume by +0.50%, and warming to 300 K by a further +0.15%, which makes 13.20 Å³ per atom. That takes the bulk modulus from the static crystal's 140.7 GPa to 136.2. The heat capacity at 300 K is 18.7 J/(K·mol of atoms) at constant volume, and 18.7 at constant pressure.", "The calculated modes' frequencies follow, in cm⁻¹ at the volume of 0 K, with each one's Grüneisen parameter under an even pressure in brackets. At q = (1/2, 0, 0), which stands for 50.0% of the zone: 36 (−3.38), 61 (0.13), 107 (1.05), 115 (1.00), 126 (2.41), 127 (2.70), 133 (−3.72), 160 (−0.12), 161 (−0.38), 175 (−0.24), 176 (0.06), 198 (0.24), 211 (1.85), 233 (1.60), 246 (2.84), 252 (1.67), 252 (2.25), 268 (1.83), 270 (−0.49), 297 (−0.08), 315 (−0.14), 326 (0.23), 331 (0.14), 373 (0.28), 399 (0.69), 431 (0.71), 453 (0.84), 476 (0.81), 784 (1.01), 809 (1.00), 830 (0.98), 843 (0.91), 864 (0.95), 885 (0.98), 890 (0.94), 914 (0.96). At q = (0, 0, 1/2), which stands for 25.0% of the zone: 2 × 67 (−0.11), 2 × 91 (0.35), 110 (−6.42), 2 × 139 (−0.77), 144 (1.53), 161 (1.19), 2 × 187 (2.76), 195 (−1.29), 222 (1.24), 2 × 246 (3.19), 260 (0.86), 270 (−0.67), 2 × 289 (1.07), 2 × 312 (0.16), 313 (−0.22), 2 × 334 (0.03), 378 (0.77), 410 (0.89), 448 (0.86), 513 (0.75), 2 × 797 (0.97), 802 (1.10), 2 × 832 (0.94), 884 (0.94), 891 (0.95), 957 (0.87). At q = (1/2, 1/2, 1/2), which stands for 25.0% of the zone: 2 × 112 (0.92), 2 × 115 (2.43), 2 × 135 (−1.71), 2 × 140 (0.73), 2 × 167 (0.64), 2 × 189 (0.69), 2 × 241 (1.01), 2 × 254 (2.19), 2 × 262 (1.61), 2 × 294 (0.04), 2 × 323 (−0.19), 2 × 353 (−0.02), 2 × 398 (0.88), 2 × 465 (0.88), 2 × 790 (1.04), 2 × 814 (1.02), 2 × 883 (0.93), 2 × 913 (0.90). Here q is in the reciprocal axes of the conventional cell.", "In DFT the crystal is stable at the wavevectors that were calculated, at the volume that it has at rest. But in the learned potential PET-OMat, which relaxes the structure in place of DFT, the crystal has an imaginary mode of 36i cm⁻¹ at rest or under a slight strain. None of the distortions that DFT tried, frozen in with nothing relaxed, lowers its energy noticeably. If it has a very soft mode after all, DFT's wavevectors miss what that adds. Left out are defects, melting and other changes of phase, and any anharmonicity beyond the modes' shift with strain."], "on_the_method": {"caveats": ["In DFT the crystal is stable at the wavevectors that were calculated, at the volume that it has at rest. But in the learned potential PET-OMat, which relaxes the structure in place of DFT, the crystal has an imaginary mode of 36i cm⁻¹ at rest or under a slight strain."]}}, "run_times": {"this_calculation": ["PBEsol single point, 43 runs: from 3 s (12 atoms, 4×4×4 k-mesh) to 42 s (24 atoms, 60 k-points) on 4 vCPUs, summing to 15 min.", "PBEsol single point, 24 runs (48 atoms): from 10 s (24 k-points) to 53 s (32 k-points) on 16 vCPUs, summing to 8.0 min.", "PBEsol relaxation (12 atoms, 4×4×4 k-mesh, 5 steps): 7 s on 4 vCPUs (AMD EPYC).", "The learned potential PET-OMat, relaxation, and quasi-harmonic phonons in supercells (12-atom unit cell): 36 s on 4 vCPUs (Intel Xeon).", "The learned potential PET-OMat, search for soft phonons and shears in small supercells, with nothing relaxed (12-atom unit cell, 4 irreducible q-points): 17 s on 4 vCPUs (Intel Xeon).", "The learned potential PET-MAD, search for soft phonons and shears in small supercells, with nothing relaxed (12-atom unit cell, 4 irreducible q-points): 22 s on 4 vCPUs (Intel Xeon).", "Together these used 3.2 vCPU-hours."]}}